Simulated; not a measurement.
{"formula": "Bi5S7", "space_group": "C2/m", "property": "Bader charges", "method": {"name": "r²SCAN+rVV10, with Bader's analysis of the density", "program": "our DFT code", "known_error": "In our tests on over 100 crystals, our DFT code's and VASP's mean charges of an element differed by 0.01 e in the median, and by about 0.3 e at most, in perchlorates, where our DFT code's match a calculation with all the electrons."}, "notes": ["Sites are numbered by element in the order of the structure's list, and are given only where an element's atoms differ by 0.05 e or more.", "A Bader charge is not an oxidation state: in a salt it's usually smaller, and in an alloy it also counts how the atoms share the space.", "Our own script averages the atoms' charges, and gives any maximum of the density on a bond between two like atoms of a non-metal or metalloid to those atoms.", "Electrons between the atoms, as in an electride, count as an atom's unless the density has a maximum there.", "The values leave out spin–orbit coupling."], "structure": {"cell": {"a": 13.099, "b": 4.137, "c": 11.818, "beta": 105.68}, "sites": [["Bi", "2a", 0, 0, 0], ["Bi", "4i", 0.1194, 0, 0.4348], ["Bi", "4i", 0.3113, 0, 0.1769], ["S", "2d", 0, 0.5, 0.5], ["S", "4i", 0.0476, 0, 0.784], ["S", "4i", 0.2695, 0, 0.6454], ["S", "4i", 0.3433, 0, 0.9571]], "relaxed_in": "r²SCAN+rVV10", "starting_structure": "a calculated one from the Alexandria database"}, "values": {"mean_charges_e": {"Bi": 1.3, "S": -0.93}, "charges_of_unlike_sites_e": {"Bi1": 1.24, "Bi2": 1.32, "Bi3": 1.3, "S1": -0.98, "S2": -0.9, "S3": -0.94, "S4": -0.91}, "mean_basin_volumes_Å3": {"Bi": 23.0, "S": 27.6}}, "ground_state": {"method": "r²SCAN+rVV10", "program": "our DFT code", "energy_above_hull_meV_per_atom": 69, "magnetic_order": "none"}, "run_times": {"this_property": ["Our DFT code, r²SCAN+rVV10 single point with Bader charges (12 atoms, 400 k-points): 13 s on 16 vCPUs (AMD EPYC)."]}}